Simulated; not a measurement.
{"formula": "Li3ScSe3", "space_group": "R-3", "property": "relaxed structure and formation energy", "method": {"name": "r²SCAN", "program": "dft", "known_error": "On compounds other than oxides and halides in our tests, it missed measured formation enthalpies by 0.06 eV per atom and volumes by 1.6% on average. Its competing phases and elements may have used any of our builds. Put on one zero, their energies agreed within 0.13 meV per atom in nine of ten, but about one magnetic run in fifty ended in another state."}, "notes": ["A learned potential took the relaxation's first steps, and DFT finished it. No distortion of lower symmetry was looked for, except any that an order of spins or orbitals brings, so the crystal may be unstable against one.", "The hull is built from a list of measured and predicted phases of these elements, in the same method. Most of those were relaxed by a learned potential and then loosely by DFT, which in a few left the potential's cell as it was.", "In our tests the cohesive energies of 22 transition metals missed by 0.4 eV per atom on average, and a compound carries its elements' errors in proportion.", "Our list of phases has no other structure of this formula, so none was compared.", "The gap in r²SCAN is typically 20 to 30% too narrow, by our tests."], "structure": {"cell": {"a": 7.133, "c": 19.421}, "sites": [["Li", "18f", 0.0099, 0.3011, 0.119], ["Sc", "6c", 0, 0, 0.3338], ["Se", "18f", 0.0053, 0.3701, 0.9205]], "relaxed_in": "r²SCAN", "before_relaxation": {"source": "a calculated one from the Alexandria database", "space_group": "R-3", "cell": {"a": 7.178, "c": 19.459}, "sites": [["Li", "18f", 0.0095, 0.3014, 0.1188], ["Sc", "6c", 0, 0, 0.3338], ["Se", "18f", 0.0054, 0.3699, 0.9207]]}}, "values": {"formation_energy_eV_per_atom": -1.608, "energy_above_hull_meV_per_atom": 51, "cohesive_energy_eV_per_atom": 3.94, "band_gap_eV": 2.23, "gap_is_direct": false, "least_direct_gap_eV": 2.52, "density_g_per_cm3": 3.52, "volume_Å3_per_atom": 20.37, "magnetic_order": "none", "dimensions_of_bonding": 3, "is_polar": false, "nearest_neighbours_Å": {"Li–Se": 2.5, "Sc–Se": 2.72}, "neighbours": {"Li": "4 Se at 2.50 to 2.63 Å [LiSe₄, with angles of 99 to 128°]", "Sc": "6 Se (3 at 2.72 and 3 at 2.76 Å) [ScSe₆ octahedron, angles 83 to 95°]", "Se": "4 Li at 2.50 to 2.63 Å and 2 Sc at 2.72 and 2.76 Å"}, "shortest_distances_of_other_pairs_Å": {"Li–Li": 2.94, "Li–Sc": 3.38}, "lowest_mixture_of_other_formulas": [{"formula": "LiScSe2", "space_group": "R-3m", "share_of_atoms": 0.571, "formation_energy_eV_per_atom": -1.831, "structure_is_by_analogy": true}, {"formula": "Li2Se", "space_group": "Fm-3m", "share_of_atoms": 0.429, "formation_energy_eV_per_atom": -1.429, "structure_is_from": "the Materials Project"}], "energy_above_that_mixture_meV_per_atom": 51}, "notes_on_the_results": {"notes": ["Through its 4 Se, Li shares edges with 3 Li and 2 Sc, and corners with 6 Li (Li–Se–Li 93 to 123°) and 4 Sc. Through its 6 Se, Sc shares edges with 6 Li and 3 Sc, and corners with 12 Li.", "The formation energy is relative to bcc Li, hcp Sc (ferromagnetic in r²SCAN, unlike the real metal; the moments lower that metal by about 40 meV per Sc atom) and trigonal Se.", "No moments survive from a start with parallel spins.", "The band gap is indirect, from Γ to the zone-boundary point k = (0.5, 0, 0.5). The least direct gap lies at Γ. Here k is in the reciprocal axes of the conventional cell."]}, "run_times": {"relaxation_and_ground_state": ["The learned potential PET-MAD, first guess at the structure, which DFT may not use (14 atoms): 13 s on 4 vCPUs (AMD EPYC).", "r²SCAN single point, 2 runs (14 atoms): 17 s (162 k-points) and 21 s (50 k-points, spin-polarised) on 4 vCPUs (Intel Xeon).", "r²SCAN relaxation (14 atoms, 50 k-points, 5 steps): 7 s on 16 vCPUs (Intel Xeon).", "r²SCAN single point with band energies, 3 runs (14 atoms, 50 k-points): from 14 s (bands at 15 k-points) to 21 s (bands at 41 k-points) on 4 vCPUs (Intel Xeon), summing to 50 s.", "Together these used 8.6 vCPU-minutes."]}}